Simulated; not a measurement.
{"formula": "Sr3Ag8In3", "space_group": "C2/m", "property": "plasma frequency and Fermi velocity", "method": {"name": "r²SCAN", "program": "The DFT code and BoltzTraP2 26.3.1", "known_error": "In our tests on 28 metals, its plasma frequencies missed the measured ones by 13% in the median and were mostly too high, most of all in the magnets Fe and FeSn, at 1.7 and 2.6 times the measured."}, "notes": ["BoltzTraP2 interpolated the bands from 4057 irreducible k-points. The sums over the Fermi surface are at 300 K, without spin–orbit coupling. The plasma frequency is Drude's, unscreened. All electrons are taken to have one mean free path λ, which isn't calculated. Correlations that make electrons heavier are left out."], "structure": {"cell": {"a": 16.923, "b": 4.766, "c": 9.899, "beta": 123.62}, "sites": [["Sr", "2a", 0, 0, 0], ["Sr", "4i", 0.306, 0, 0.3217], ["Ag", "4i", 0.125, 0, 0.8388], ["Ag", "4i", 0.1271, 0, 0.401], ["Ag", "4i", 0.3318, 0, 0.6962], ["Ag", "4i", 0.4983, 0, 0.2968], ["In", "2c", 0, 0, 0.5], ["In", "4i", 0.3252, 0, 0.9772]], "relaxed_in": "r²SCAN", "starting_structure": "a calculated one from the Alexandria database"}, "values": {"plasma_frequency_eV": 3.98, "rms_fermi_velocity_1e5_m_per_s": 5.9, "resistivity_times_mean_free_path_1e-16_ohm_m2": 19.8, "lowest_plasma_frequency_eV": 3.5, "highest_plasma_frequency_eV": 4.3, "resistivity_times_mean_free_path_along_best_axis_1e-16_ohm_m2": 16.3, "resistivity_times_mean_free_path_along_worst_axis_1e-16_ohm_m2": 25.4}, "ground_state": {"method": "r²SCAN", "program": "dft", "energy_above_hull_meV_per_atom": 30, "magnetic_order": "none"}, "notes_on_the_results": {"notes": ["The plasma frequency is 4.30 eV along b, 4.12 at 11° from the normal to the ab plane and 3.50 at 11° from a, with a root mean square of 3.98. On their own k-mesh, these sums have 0.41 states per eV and atom at the Fermi level.", "The resistivity times λ is 16.3 × 10⁻¹⁶ Ω m² along b, 19.5 at 11° from the normal to the ab plane and 25.4 at 11° from a, with a harmonic mean of 19.8."]}, "run_times": {"this_property": ["r²SCAN single point with band energies, 14 runs (14 atoms, 135 k-points): from 20 s (bands at 69 k-points) to 74 s (bands at 811 k-points) on 16 vCPUs (AMD EPYC), summing to 11 min.", "BoltzTraP2, band interpolation and Boltzmann transport, 4 runs (14 atoms, 7 bands): from 4 s (69 irreducible k-points) to 11 s (1,440 irreducible k-points) on 4 vCPUs (AMD EPYC), summing to 26 s.", "BoltzTraP2, band interpolation and Boltzmann transport (14 atoms, 7 bands, 4,057 irreducible k-points): 42 s on 32 vCPUs (Intel Xeon).", "Together these used 3.3 vCPU-hours."]}}